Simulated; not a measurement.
{"fragment": "N2", "formula": "N2", "covered_by": "CO*, 12 in the cell, or 10.7 a nm²", "face": "Mo(110)", "about": "Part of a network of reactions for the thermal atomic layer deposition of Mo on itself. The slab was cut from the crystal at rev-vdW-DF2's lattice (a = 3.149 Å), and is 6.7 Å thick, with its lowest 50% of atoms held. In rev-vdW-DF2's tests of this slab with Cl, CO and an adatom, a finer k-mesh than the energies' moved an energy of adsorption by up to 0.03 eV (1.5%), a wider cell (where the site was the same) by 0.02 eV (0.8%), and more held layers by 0.02 eV (0.9%), where the percentages are of those energies' mean size. ", "method": "Plane-wave PAW DFT in our DFT code. rev-vdW-DF2 made the structures and vibrations, from starts that learned potentials proposed, and r²SCAN+rVV10, optB88-vdW and RPBE are single points on those structures. optB88-vdW is close kin to rev-vdW-DF2, so their agreement shows little. RPBE has no dispersion, so it binds large fragments too weakly, to the slab and to each other. A star marks what is adsorbed. Energies are electronic, with no zero-point energy unless they say so. PET-MAD ran with D3 dispersion. The slab is Mo64, with its lowest 32 atoms held, in a cell of 1.12 nm² by 25 Å, with a dipole correction. Its k-mesh is 2×2 shifted for structures and 3×3 for energies, which are extrapolated from a Gaussian smearing of 0.2 eV. Each energy had a search for lower electronic states. rev-vdW-DF2's also tested for a magnet, and the other methods have spin only where it found one. In a bond or a structure the slab's atoms are marked (s) and the layer's (l), and z is from the slab's highest atom under the layer alone. Atoms count as bonded within 1.22 times the sum of their covalent radii plus 0.1 Å, and hollows of different stacking aren't told apart. Wavenumbers are with the slab held still, so by the reduced mass the stretch of a bond to one of its atoms is too low, by up to about half where that atom is much the lighter. The layer is held still too, so the stretch of a heavy atom's bond to one of its light atoms can be several times too low. The layer's copies are spectators, and whatever the equation names is added to them. Every structure has that same count, which stay whole on the slab but are arranged anew, and its energy is taken against the layer alone, as its own search arranged it, which needn't be the lowest way. What is added can squeeze the spectators into the rest of a small cell, which can cost more than on a wide face at this coverage. Only a metal atom that is added, bare or in a complex, may bond to spectators, and not if one of its ligands is their like. Any other bond to one counts as another species, and so as another step. Whether such a layer would form, or last at a process's temperature, isn't tested here.", "the_layer_alone_in_rev-vdW-DF2": {"copies_by_their_bonds": {"C to 1 Mo": 8, "C to 3 Mo": 4}}, "known_errors": ["Against 9 binding energies of H, O and small molecules on Ru, Rh and Ir, derived from measurements, the mean absolute error was 0.33 eV (29% of the mean size) in rev-vdW-DF2, 0.49 (43%) in r²SCAN+rVV10, 0.33 (29%) in optB88-vdW and 0.29 (25%) in RPBE. In rev-vdW-DF2, all of them were too strong. RPBE's error is mostly that of NH₃ and two alkanes, which it binds too weakly or not at all. In rev-vdW-DF2, 7 differences between them of over 0.2 eV (0.61 on average) were 25% off, and 100% had the right sign. So rev-vdW-DF2 missed our pass mark (0.2 eV and 25%, with differences under 50% off and 85% right in sign). Trends between faces are barely tested. No measured case had a halogen, a precursor or a large ligand, or was on Mo or a compound.", "That check is of clean faces. Among spectators only two values were checked, water's binding among O on Ru and CO's barrier to burning among O on Rh (with 0.44 of a layer, against the measured 0.5), and the mean absolute error was 0.18 eV (20% of the mean size) in rev-vdW-DF2, 0.33 (37%) in r²SCAN+rVV10, 0.18 (21%) in optB88-vdW and 0.27 (30%) in RPBE. These are too few for a pass.", "A lower arrangement may exist. A fragment that is no step's reactant has seldom had such a start.", "Of 161 random states and tops on covered faces, a search twice as long from another seed found one lower by over 0.1 eV for 29 (18%), by 1.12 eV at most, and only a higher one for 25. It found one for 1 of the 2 that had none.", "In 14 random cases with no spin in the narrower cells, VASP's r²SCAN+rVV10 gave the saddles' heights over their two ends within 0.008 eV of this program's on average (1.0% of their mean size), and 0.04 eV at worst."], "search": "The learned potential PET-MAD relaxed 72 starts, and then 32 changes to the lowest. Another learned potential relaxed the lowest again. DFT relaxed 5 of the proposed structures.", "reaction": "N2(g) → N2*", "its_energy_eV": {"covered": {"rev-vdW-DF2": -0.18, "r²SCAN+rVV10": -0.4, "optB88-vdW": 0.09, "RPBE": 1.14, "range": "1.54 eV, 340% of their mean size (0.49 eV without RPBE)", "signs": "differ"}, "clean": {"rev-vdW-DF2": -1.61, "r²SCAN+rVV10": -1.8, "optB88-vdW": -1.5, "RPBE": -0.78}}, "rise_from_the_clean_face_eV": {"rev-vdW-DF2": 1.43, "r²SCAN+rVV10": 1.39, "optB88-vdW": 1.59, "RPBE": 1.91, "range": "0.52 eV, 33% of their mean size (0.20 eV without RPBE)", "signs": "agree"}, "in_rev-vdW-DF2": {"bonded": "N to 3 Mo (×2)", "bonded_on_the_clean_face": "N to 3 Mo (×2)", "bonds_to_the_slab_Å": {"N1–Mo(s)": [2.1, 2.2, 2.23], "N2–Mo(s)": [2.08, 2.2, 2.24]}, "own_bonds_Å": {"N1–N2": 1.29}, "bader_charge_e": -1.23, "bader_charges_e": {"N1": -0.61, "N2": -0.62}, "work_function_eV": {"the_layer_alone": 6.63, "with_it": 6.61}, "wavenumbers_cm-1": "279 292 336 350 364 1195", "to_the_nearest_spectators_Å": ["N1–C(l) 2.96", "N2–C(l) 3.01", "N1–C(l) 3.06"], "structure_Å": "N1 0.00 0.00 1.29; N2 -1.03 0.78 1.28; Mo(s) -1.42 -0.93 -0.12; Mo(s) 1.33 -0.94 -0.05; Mo(s) 0.42 1.69 -0.10; Mo(s) -2.33 1.70 -0.04; C(l) 0.04 -2.90 1.88; C(l) -0.56 3.68 1.92; C(l) 2.99 -0.41 1.79"}, "run_times": ["a search for a fragment's layers with the learned potential PET-MAD (104 atoms): 2,762 s on 16 vCPUs (AMD EPYC).", "anneals by molecular dynamics, and relaxations with a learned potential, and not DFT (88 atoms): 91 s on one shared H100.", "relaxations with a learned potential, and not DFT, 2 runs (88 to 90 atoms): 1 to 2 s each on one shared H100.", "rev-vdW-DF2 relaxation of a slab in our DFT code, 10 runs (88 to 90 atoms): 78 to 299 s each on 16 vCPUs (AMD EPYC, Intel Xeon).", "rev-vdW-DF2 single point on a slab in our DFT code, with a search for lower electronic states, 5 runs (88 to 90 atoms): 43 to 688 s each on 16 vCPUs (AMD EPYC, Intel Xeon).", "a search for a fragment's poses with the learned potential PET-MAD (66 atoms): 85 s on 16 vCPUs (AMD EPYC).", "a search for a fragment's poses among spectators with the learned potential PET-MAD (90 atoms): 337 s on 16 vCPUs (AMD EPYC).", "r²SCAN+rVV10 single point on a slab in our DFT code, with a search for lower electronic states, 2 runs (88 to 90 atoms): 214 to 333 s each on 16 vCPUs (AMD EPYC, Intel Xeon).", "optB88-vdW single point on a slab in our DFT code, with a search for lower electronic states, 2 runs (88 to 90 atoms): 61 to 65 s each on 16 vCPUs (AMD EPYC, Intel Xeon).", "RPBE single point on a slab in our DFT code, with a search for lower electronic states, 2 runs (88 to 90 atoms): 53 to 61 s each on 16 vCPUs (AMD EPYC, Intel Xeon).", "rev-vdW-DF2 force constants of an adsorbate by finite differences in our DFT code (90 atoms): 217 s on 16 vCPUs (AMD EPYC)."]}